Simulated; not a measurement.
{"material": "VP₄ on 3C-SiC(110)", "family": "contacts to silicon carbide", "design": {"semiconductor": "3C-SiC", "face": "(110)", "contact": "VP4"}, "name": "VP₄ on 3C-SiC(110)", "semiconductor": "3C-SiC", "semiconductor_face": "(110)", "contact": "VP4", "contact_structure": "relaxed from COD 1536132", "contact_space_group": "C2/c", "spin": "none, so any magnetic order is left out", "terminating_element": null, "segregated_element": null, "method": "Periodic cells of alternating semiconductor and contact, each with two interfaces and its own orientation of the contact, which takes the strain. The learned potential PET-MAD chose each cell's endings and arrangement. Our DFT code then relaxed all but the semiconductor's middle in r²SCAN (PAW, 480 eV). A barrier joins r²SCAN's Fermi level to the bulk's HSE06 band edges through the electrostatic potential in that middle, with spin–orbit coupling in the valence edge. It and the interface energy are means of the cell's two interfaces. The interface energy is against the bulk semiconductor and the strained contact, whose strain energy is the learned potential's, at the chemical potentials given, which are in the middle of any range that is left free, and against the pure element for any added atoms. That with no reservoir has each cell at the potentials that favour it least, of those that the two crystals allow. A relaxation has settled once its forces are under 0.12 eV/Å and the next step promises under 0.03 eV, or once they are under 0.35 eV/Å and two steps have gained under 0.03 eV.", "check_against_measurements": {"summary": "This method failed its comparison with measurements on such contacts. Against 8 published barriers of cleanly laid or reacted contacts on bare 6H-SiC, it was 0.39 eV off (root mean square), and 0.18 eV too high on average. Seven more, on oxygen-covered 3C-SiC, were 0.71 eV too low. Over all 15, the difference between two contacts was 0.51 eV off, which is worse than the 0.41 eV of predicting none, and had the right sign in only 12 of 23 pairs that differ by 0.2 eV or more. Most compounds, and interface energies, are unchecked. The calculated gaps are 0.11 to 0.14 eV under the measured ones in Hara's thesis (Kyoto University). So these values are this method's, and aren't known to be a real contact's.", "properties": {}}, "notes": ["every interface is clean and at 0 K; the search lets the outer 3 to 4 Å of each crystal mix, which for a reactive metal can take up most or all of the contact, as that may be only 11 Å thick", "the search is short and can miss the lowest arrangement, and the barriers have no image lowering or band bending", "the k-mesh is shifted to leave out the zone's centre, so states at a band's very edge aren't sampled; a negative barrier means that the Fermi level lies in the band, and its size is rough", "VASP supplied the band edges' small steps from the k-mesh to the true extrema, and the spin–orbit shift"], "caution": "Some of these results are doubtful; see the notes after them.", "electron_barrier_eV": -0.04, "hole_barrier_eV": 2.26, "hse06_band_gap_eV": 2.22, "interface_energy_J_per_m2": 1.94, "interface_energy_with_no_reservoir_J_per_m2": 2.12, "values_are": "means over the cells", "cells_without_a_result": 0, "barrier_standard_error_eV": 0.16, "barrier_standard_error_is": "from the 0.27 eV by which such a contact's cells usually scatter", "chemical_potentials_against_the_elements_eV": {"Si": -0.36, "C": -0.36, "V": -1.02, "P": -0.25}, "cells": [{"contact_face": "(111)", "contact_strains_percent": [2.2, 0.8], "area_angstrom2": 53.6, "formula": "C59P37Si60V10", "electron_barrier_eV": 0.16, "hole_barrier_eV": 2.06, "interface_energy_J_per_m2": 2.05, "rough_electron_barriers_at_the_semiconductors_upper_and_lower_faces_from_the_field_in_its_middle_eV": [-0.07, 0.39], "k_mesh": [6, 4, 1], "largest_force_eV_per_angstrom": 0.063, "relaxation_settled": true, "thickest_mixed_layer_angstrom": 0.0, "contact_atoms": 47, "contact_atoms_over_3.6_angstrom_from_the_semiconductors": 28, "structure_from_the_learned_potential": {"lattice_angstrom": [[-6.157, 0.0, 0.0], [-3.079, -8.707, 0.0], [0.479, 2.634, 37.0]], "species": ["P", "V", "P", "P", "V", "P", "P", "P", "V", "P", "P", "V", "P", "P", "C", "Si", "C", "Si", "C", "Si", "C", "Si", "C", "Si", "C", "Si", "Si", "C", "C", "Si", "C", "Si", "Si", "C", "C", "Si", "Si", "C", "C", "C", "C", "Si", "Si", "C", "Si", "Si", "Si", "C", "Si", "C", "Si", "C", "Si", "C", "Si", "C", "Si", "C", "Si", "C", "Si", "C", "Si", "C", "Si", "C", "Si", "C", "Si", "C", "Si", "C", "Si", "C", "Si", "C", "Si", "C", "Si", "C", "Si", "C", "Si", "C", "Si", "C", "Si", "C", "Si", "C", "Si", "C", "Si", "C", "Si", "C", "Si", "C", "Si", "C", "Si", "C", "Si", "C", "Si", "C", "Si", "C", "Si", "C", "Si", "Si", "Si", "C", "C", "Si", "C", "C", "C", "Si", "Si", "C", "C", "Si", "C", "Si", "Si", "Si", "C", "Si", "C", "C", "Si", "P", "P", "P", "P", "P", "V", "V", "P", "P", "P", "P", "P", "P", "V", "P", "P", "P", "P", "V", "P", "P", "P", "P", "V", "P", "P", "P", "P", "V", "P", "P", "P", "P"], "cartesian_positions_angstrom": [[-3.091, -8.476, -16.12], [-4.364, -4.69, -16.08], [-6.58, -5.478, -15.981], [-2.998, -1.028, -15.262], [-5.23, -1.731, -15.033], [-3.455, -6.578, -14.931], [-1.284, -2.454, -14.883], [-7.441, -6.609, -14.119], [-6.52, -4.415, -13.747], [-4.413, -3.381, -13.546], [-4.524, -7.708, -13.357], [-6.724, -8.654, -13.331], [-5.919, -0.434, -13.13], [-2.467, -4.073, -12.745], [-6.128, -5.347, -11.629], [-7.569, -6.511, -11.587], [-3.16, -1.066, -11.589], [-4.571, -6.357, -11.559], [-6.249, -1.261, -11.559], [-4.627, -2.226, -11.523], [-2.952, -5.38, -11.519], [-1.718, -2.242, -11.472], [-4.609, -7.589, -10.075], [-6.166, -8.695, -10.063], [-7.712, -7.633, -10.047], [-3.099, -8.72, -10.049], [-6.159, -4.352, -10.043], [-4.601, -3.296, -9.994], [-1.545, -3.27, -9.931], [-3.054, -4.362, -9.926], [-6.164, -5.452, -8.494], [-7.701, -6.546, -8.478], [-4.626, -6.538, -8.479], [-3.071, -1.068, -8.487], [-6.156, -1.076, -8.487], [-4.61, -2.163, -8.472], [-1.536, -2.16, -8.436], [-3.083, -5.466, -8.438], [-4.619, -3.262, -6.938], [-4.62, -7.622, -6.939], [-7.694, -7.622, -6.933], [-6.159, -4.357, -6.94], [-3.076, -8.703, -6.933], [-1.54, -3.265, -6.916], [-6.157, -8.706, -6.932], [-3.08, -4.355, -6.912], [-7.696, -6.53, -5.388], [-6.156, -1.086, -5.394], [-4.618, -6.532, -5.39], [-3.079, -1.088, -5.392], [-4.619, -2.176, -5.389], [-6.156, -5.442, -5.396], [-1.538, -2.175, -5.381], [-3.08, -5.445, -5.384], [-6.157, -4.354, -3.848], [-7.696, -7.619, -3.848], [-3.079, -4.354, -3.848], [-4.618, -7.619, -3.848], [-3.079, 0.0, -3.848], [-4.618, -3.265, -3.848], [0.0, 0.0, -3.848], [-1.539, -3.265, -3.848], [-4.618, -2.177, -2.309], [-6.157, -5.442, -2.309], [-1.539, -2.177, -2.309], [-3.079, -5.442, -2.309], [-4.618, -6.531, -2.309], [-3.079, -1.088, -2.309], [-7.696, -6.531, -2.309], [-6.157, -1.088, -2.309], [-3.079, 0.0, -0.77], [-4.618, -3.265, -0.77], [0.0, 0.0, -0.77], [-1.539, -3.265, -0.77], [-3.079, -4.354, -0.77], [-4.618, -7.619, -0.77], [-6.157, -4.354, -0.77], [-7.696, -7.619, -0.77], [-4.618, -6.531, 0.77], [-3.079, -1.088, 0.77], [-7.696, -6.531, 0.77], [-6.157, -1.088, 0.77], [-1.539, -2.177, 0.77], [-3.079, -5.442, 0.77], [-4.618, -2.177, 0.77], [-6.157, -5.442, 0.77], [-3.079, -4.354, 2.309], [-4.618, -7.619, 2.309], [-6.157, -4.354, 2.309], [-7.696, -7.619, 2.309], [0.0, 0.0, 2.309], [-1.539, -3.265, 2.309], [-3.079, 0.0, 2.309], [-4.618, -3.265, 2.309], [-1.539, -2.177, 3.848], [-3.079, -5.442, 3.848], [-4.618, -2.177, 3.848], [-6.157, -5.442, 3.848], [-7.696, -6.531, 3.848], [-6.157, -1.088, 3.848], [-4.618, -6.531, 3.848], [-3.079, -1.088, 3.848], [-0.001, 0.005, 5.384], [-1.539, -3.274, 5.377], [-3.078, 0.002, 5.391], [-4.619, -3.268, 5.398], [-6.156, -4.361, 5.374], [-7.697, -7.621, 5.392], [-3.08, -4.36, 5.387], [-4.617, -7.619, 5.404], [-1.53, -2.162, 6.88], [-4.633, -2.154, 6.914], [-7.689, -6.555, 6.931], [-6.15, -5.468, 6.915], [-6.165, -1.066, 6.936], [-4.623, -6.553, 6.957], [-3.078, -1.099, 6.948], [-3.08, -5.466, 6.965], [-1.515, -3.27, 8.379], [-6.15, -4.358, 8.4], [-3.088, -4.263, 8.404], [-4.634, -3.237, 8.463], [-7.684, -7.69, 8.468], [-3.054, -0.06, 8.52], [-4.648, -7.632, 8.525], [-3.095, -8.725, 8.53], [-1.39, -2.245, 9.914], [-7.618, -6.63, 9.966], [-6.252, -5.387, 9.976], [-4.621, -2.153, 10.012], [-6.133, -1.071, 10.069], [-2.976, -1.255, 10.135], [-4.779, -6.695, 10.203], [-3.135, -5.297, 10.412], [-6.82, -4.07, 11.192], [-2.558, -0.419, 11.781], [-7.336, -7.736, 11.859], [-4.885, -3.425, 11.902], [-3.393, -8.46, 11.919], [-3.987, -5.454, 12.935], [-5.472, -1.628, 13.053], [-1.747, -4.745, 13.033], [-6.293, -6.281, 13.209], [-3.304, -1.492, 13.743], [-3.267, -7.41, 14.033], [-6.294, -2.72, 14.763], [-2.411, -3.435, 14.862], [-7.299, -7.256, 14.93], [-4.608, -4.242, 15.018], [-4.152, -8.339, 15.842], [-7.623, -5.338, 16.017], [-3.281, -0.439, 15.981], [-5.562, -1.167, 16.162], [-5.51, -5.174, 16.818], [-2.451, -2.362, 17.057], [-2.39, -6.377, 17.739], [-4.673, -7.121, 17.852], [-6.502, -2.206, 17.874], [-6.883, -7.918, 18.037], [-3.354, -3.278, 18.87], [-0.664, -0.311, 18.966], [-5.551, -4.089, 19.022], [-7.842, -4.819, 19.167], [-4.719, -0.155, 19.815], [-4.677, -6.056, 20.021], [-1.603, -1.333, 20.718]]}, "structure_relaxed_in_r2scan": {"lattice_angstrom": [[-6.157, 0.0, 0.0], [-3.079, -8.707, 0.0], [0.471, 2.629, 36.994]], "species": ["P", "V", "P", "P", "V", "P", "P", "P", "V", "P", "P", "V", "P", "P", "C", "Si", "C", "Si", "C", "Si", "C", "Si", "C", "Si", "C", "Si", "Si", "C", "C", "Si", "C", "Si", "Si", "C", "C", "Si", "Si", "C", "C", "C", "C", "Si", "Si", "C", "Si", "Si", "Si", "C", "Si", "C", "Si", "C", "Si", "C", "Si", "C", "Si", "C", "Si", "C", "Si", "C", "Si", "C", "Si", "C", "Si", "C", "Si", "C", "Si", "C", "Si", "C", "Si", "C", "Si", "C", "Si", "C", "Si", "C", "Si", "C", "Si", "C", "Si", "C", "Si", "C", "Si", "C", "Si", "C", "Si", "C", "Si", "C", "Si", "C", "Si", "C", "Si", "C", "Si", "C", "Si", "C", "Si", "C", "Si", "Si", "Si", "C", "C", "Si", "C", "C", "C", "Si", "Si", "C", "C", "Si", "C", "Si", "Si", "Si", "C", "Si", "C", "C", "Si", "P", "P", "P", "P", "P", "V", "V", "P", "P", "P", "P", "P", "P", "V", "P", "P", "P", "P", "V", "P", "P", "P", "P", "V", "P", "P", "P", "P", "V", "P", "P", "P", "P"], "cartesian_positions_angstrom": [[-3.105, -8.488, -16.129], [-4.366, -4.693, -16.08], [-6.607, -5.506, -15.997], [-3.002, -1.038, -15.299], [-5.231, -1.737, -15.037], [-3.49, -6.588, -14.966], [-1.281, -2.43, -14.903], [-7.433, -6.552, -14.195], [-6.523, -4.371, -13.755], [-4.416, -3.378, -13.522], [-4.514, -7.702, -13.361], [-6.718, -8.613, -13.361], [-5.912, -0.418, -13.137], [-2.437, -4.082, -12.759], [-6.123, -5.352, -11.635], [-7.548, -6.558, -11.595], [-3.172, -1.064, -11.578], [-4.558, -6.35, -11.572], [-6.244, -1.249, -11.556], [-4.627, -2.218, -11.5], [-2.928, -5.384, -11.53], [-1.713, -2.221, -11.471], [-4.607, -7.585, -10.081], [-6.167, -8.692, -10.061], [-7.711, -7.632, -10.028], [-3.095, -8.716, -10.047], [-6.161, -4.354, -10.047], [-4.603, -3.301, -9.986], [-1.546, -3.264, -9.932], [-3.047, -4.365, -9.936], [-6.166, -5.454, -8.493], [-7.704, -6.547, -8.478], [-4.625, -6.541, -8.486], [-3.069, -1.068, -8.481], [-6.155, -1.079, -8.483], [-4.608, -2.167, -8.472], [-1.537, -2.162, -8.439], [-3.084, -5.464, -8.44], [-4.619, -3.263, -6.932], [-4.619, -7.622, -6.938], [-7.695, -7.621, -6.927], [-6.159, -4.359, -6.943], [-3.076, -8.705, -6.936], [-1.54, -3.265, -6.915], [-6.158, -8.707, -6.933], [-3.08, -4.356, -6.917], [-7.695, -6.531, -5.391], [-6.158, -1.086, -5.39], [-4.618, -6.533, -5.395], [-3.079, -1.088, -5.388], [-4.619, -2.176, -5.39], [-6.156, -5.441, -5.393], [-1.539, -2.177, -5.384], [-3.079, -5.443, -5.382], [-6.157, -4.354, -3.848], [-7.696, -7.619, -3.848], [-3.079, -4.354, -3.848], [-4.618, -7.619, -3.848], [-3.079, 0.0, -3.848], [-4.618, -3.265, -3.848], [0.0, 0.0, -3.848], [-1.539, -3.265, -3.848], [-4.618, -2.177, -2.309], [-6.157, -5.442, -2.309], [-1.539, -2.177, -2.309], [-3.079, -5.442, -2.309], [-4.618, -6.531, -2.309], [-3.079, -1.088, -2.309], [-7.696, -6.531, -2.309], [-6.157, -1.088, -2.309], [-3.079, 0.0, -0.77], [-4.618, -3.265, -0.77], [0.0, 0.0, -0.77], [-1.539, -3.265, -0.77], [-3.079, -4.354, -0.77], [-4.618, -7.619, -0.77], [-6.157, -4.354, -0.77], [-7.696, -7.619, -0.77], [-4.618, -6.531, 0.77], [-3.079, -1.088, 0.77], [-7.696, -6.531, 0.77], [-6.157, -1.088, 0.77], [-1.539, -2.177, 0.77], [-3.079, -5.442, 0.77], [-4.618, -2.177, 0.77], [-6.157, -5.442, 0.77], [-3.079, -4.354, 2.309], [-4.618, -7.619, 2.309], [-6.157, -4.354, 2.309], [-7.696, -7.619, 2.309], [0.0, 0.0, 2.309], [-1.539, -3.265, 2.309], [-3.079, 0.0, 2.309], [-4.618, -3.265, 2.309], [-1.539, -2.177, 3.848], [-3.079, -5.442, 3.848], [-4.618, -2.177, 3.848], [-6.157, -5.442, 3.848], [-7.696, -6.531, 3.848], [-6.157, -1.088, 3.848], [-4.618, -6.531, 3.848], [-3.079, -1.088, 3.848], [0.001, 0.008, 5.386], [-1.536, -3.271, 5.375], [-3.075, 0.006, 5.395], [-4.616, -3.265, 5.396], [-6.153, -4.359, 5.378], [-7.694, -7.615, 5.392], [-3.077, -4.36, 5.394], [-4.614, -7.614, 5.397], [-1.525, -2.162, 6.885], [-4.63, -2.152, 6.919], [-7.684, -6.548, 6.938], [-6.146, -5.459, 6.914], [-6.161, -1.06, 6.926], [-4.619, -6.55, 6.959], [-3.073, -1.095, 6.944], [-3.074, -5.456, 6.968], [-1.512, -3.262, 8.377], [-6.141, -4.353, 8.406], [-3.082, -4.261, 8.428], [-4.63, -3.232, 8.459], [-7.676, -7.673, 8.47], [-3.045, -0.053, 8.518], [-4.643, -7.626, 8.51], [-3.092, -8.717, 8.524], [-1.392, -2.228, 9.923], [-7.6, -6.621, 9.982], [-6.22, -5.383, 9.981], [-4.633, -2.146, 10.015], [-6.132, -1.065, 10.04], [-2.989, -1.251, 10.136], [-4.737, -6.737, 10.228], [-3.121, -5.29, 10.442], [-6.806, -4.079, 11.18], [-2.598, -0.428, 11.79], [-7.373, -7.753, 11.855], [-4.89, -3.414, 11.913], [-3.429, -8.492, 11.944], [-3.969, -5.392, 12.967], [-5.472, -1.626, 13.056], [-1.727, -4.75, 13.023], [-6.297, -6.293, 13.206], [-3.325, -1.491, 13.742], [-3.275, -7.394, 14.037], [-6.307, -2.719, 14.747], [-2.424, -3.467, 14.834], [-7.31, -7.256, 14.917], [-4.62, -4.225, 15.015], [-4.162, -8.361, 15.832], [-7.644, -5.338, 16.002], [-3.29, -0.423, 15.997], [-5.579, -1.175, 16.155], [-5.532, -5.176, 16.803], [-2.465, -2.375, 17.046], [-2.418, -6.385, 17.718], [-4.7, -7.144, 17.839], [-6.521, -2.216, 17.862], [-6.915, -7.908, 18.02], [-3.374, -3.296, 18.858], [-0.68, -0.318, 18.963], [-5.58, -4.098, 19.005], [-7.867, -4.832, 19.147], [-4.74, -0.163, 19.801], [-4.695, -6.048, 19.997], [-1.638, -1.333, 20.702]]}}, {"contact_face": "(021)", "contact_strains_percent": [3.8, -4.7], "area_angstrom2": 40.2, "formula": "C38P28Si39V6", "electron_barrier_eV": -0.13, "hole_barrier_eV": 2.35, "interface_energy_J_per_m2": 1.84, "rough_electron_barriers_at_the_semiconductors_upper_and_lower_faces_from_the_field_in_its_middle_eV": [0.0, -0.26], "k_mesh": [6, 4, 1], "largest_force_eV_per_angstrom": 0.052, "relaxation_settled": true, "thickest_mixed_layer_angstrom": 0.0, "contact_atoms": 34, "contact_atoms_over_3.6_angstrom_from_the_semiconductors": 21, "structure_from_the_learned_potential": {"lattice_angstrom": [[3.079, 4.354, 0.0], [-6.157, 4.354, 0.0], [1.393, -3.269, 33.506]], "species": ["P", "V", "V", "P", "P", "P", "P", "P", "P", "Si", "C", "Si", "C", "C", "Si", "C", "C", "Si", "Si", "C", "Si", "Si", "C", "Si", "C", "Si", "C", "Si", "C", "Si", "C", "Si", "C", "Si", "C", "Si", "C", "Si", "C", "Si", "C", "Si", "C", "Si", "C", "Si", "C", "Si", "C", "Si", "C", "Si", "C", "Si", "C", "Si", "C", "Si", "C", "Si", "C", "Si", "C", "Si", "C", "Si", "C", "Si", "C", "Si", "Si", "Si", "C", "C", "C", "Si", "Si", "C", "C", "Si", "C", "C", "Si", "C", "Si", "Si", "P", "P", "P", "P", "P", "P", "V", "V", "P", "P", "P", "P", "P", "P", "P", "P", "V", "V", "P", "P", "P", "P", "P", "P", "P"], "cartesian_positions_angstrom": [[-0.968, 1.944, -12.577], [-2.828, 6.758, -12.494], [-1.192, 4.222, -11.702], [0.181, 0.259, -11.575], [-1.334, 6.401, -10.769], [-4.192, 5.639, -10.664], [-2.973, 3.726, -10.316], [0.252, 3.798, -10.085], [2.23, 4.613, -9.657], [-1.588, 6.665, -8.548], [-3.006, 3.223, -8.513], [-4.591, 6.466, -8.45], [-3.192, 7.73, -8.447], [0.024, 3.172, -8.407], [-1.482, 2.112, -8.365], [-1.55, 5.477, -7.03], [-4.597, 5.387, -6.943], [-3.041, 4.346, -6.968], [-0.011, 4.36, -6.926], [1.525, 5.422, -6.857], [-0.014, 0.005, -6.852], [-1.532, 6.529, -5.401], [-3.072, 3.272, -5.417], [-4.616, 6.52, -5.38], [-3.076, 7.599, -5.38], [-1.547, 2.186, -5.348], [-0.006, 3.263, -5.404], [-3.079, 4.354, -3.848], [-1.539, 5.442, -3.848], [-6.157, 4.354, -3.848], [-4.618, 5.442, -3.848], [0.0, 4.354, -3.848], [-1.539, 1.088, -3.848], [-1.539, 6.531, -2.309], [-3.079, 3.265, -2.309], [-4.618, 6.531, -2.309], [-3.079, 7.619, -2.309], [-1.539, 2.177, -2.309], [0.0, 3.265, -2.309], [-3.079, 4.354, -0.77], [-1.539, 5.442, -0.77], [-6.157, 4.354, -0.77], [-4.618, 5.442, -0.77], [0.0, 4.354, -0.77], [-1.539, 1.088, -0.77], [-1.539, 6.531, 0.77], [-3.079, 3.265, 0.77], [-4.618, 6.531, 0.77], [-3.079, 7.619, 0.77], [-1.539, 2.177, 0.77], [0.0, 3.265, 0.77], [-3.079, 4.354, 2.309], [-1.539, 5.442, 2.309], [-6.157, 4.354, 2.309], [-4.618, 5.442, 2.309], [0.0, 4.354, 2.309], [-1.539, 1.088, 2.309], [-1.539, 6.531, 3.848], [-3.079, 3.265, 3.848], [-4.618, 6.531, 3.848], [-3.079, 7.619, 3.848], [-1.539, 2.177, 3.848], [0.0, 3.265, 3.848], [-3.081, 4.351, 5.386], [-1.54, 5.437, 5.394], [-6.156, 4.356, 5.378], [-4.616, 5.441, 5.404], [0.001, 4.354, 5.376], [-1.541, 1.089, 5.396], [-1.544, 2.185, 6.921], [-1.541, 6.522, 6.929], [1.545, 2.182, 6.936], [0.008, 3.253, 6.916], [-3.073, 7.614, 6.922], [-3.093, 3.266, 6.945], [0.009, 4.341, 8.424], [0.012, 0.024, 8.419], [-1.539, 5.388, 8.446], [-1.539, 1.089, 8.475], [-3.102, 4.35, 8.485], [-4.625, 5.469, 8.517], [-3.088, 3.222, 9.999], [-1.519, 2.187, 10.006], [-0.06, 3.34, 10.014], [-1.353, 6.267, 10.071], [1.384, 2.157, 10.105], [-2.995, 7.716, 10.42], [-0.42, 4.502, 11.476], [-3.243, 3.887, 11.699], [-1.596, 1.208, 12.04], [-4.669, 5.527, 12.181], [-3.2, 7.032, 13.036], [-1.705, 3.287, 13.197], [-0.188, 0.567, 13.932], [-2.003, 5.529, 14.09], [-3.423, 2.585, 14.617], [-0.282, 2.741, 14.967], [-4.616, 4.237, 15.518], [1.335, 4.142, 15.519], [-2.976, 5.597, 16.125], [0.121, 5.788, 16.463], [-1.326, 2.859, 16.966], [-3.1, 7.752, 17.055], [-1.545, 5.077, 17.964], [-0.219, 1.249, 18.022], [1.397, 2.698, 18.529], [-1.669, 7.24, 18.911], [0.166, 4.311, 19.481], [-3.127, 4.263, 19.49], [-1.286, 1.369, 19.998], [-4.273, 5.944, 20.393]]}, "structure_relaxed_in_r2scan": {"lattice_angstrom": [[3.079, 4.354, 0.0], [-6.157, 4.354, 0.0], [1.377, -3.328, 33.589]], "species": ["P", "V", "V", "P", "P", "P", "P", "P", "P", "Si", "C", "Si", "C", "C", "Si", "C", "C", "Si", "Si", "C", "Si", "Si", "C", "Si", "C", "Si", "C", "Si", "C", "Si", "C", "Si", "C", "Si", "C", "Si", "C", "Si", "C", "Si", "C", "Si", "C", "Si", "C", "Si", "C", "Si", "C", "Si", "C", "Si", "C", "Si", "C", "Si", "C", "Si", "C", "Si", "C", "Si", "C", "Si", "C", "Si", "C", "Si", "C", "Si", "Si", "Si", "C", "C", "C", "Si", "Si", "C", "C", "Si", "C", "C", "Si", "C", "Si", "Si", "P", "P", "P", "P", "P", "P", "V", "V", "P", "P", "P", "P", "P", "P", "P", "P", "V", "V", "P", "P", "P", "P", "P", "P", "P"], "cartesian_positions_angstrom": [[-0.958, 1.911, -12.585], [-2.802, 6.77, -12.504], [-1.198, 4.206, -11.737], [0.207, 0.235, -11.577], [-1.317, 6.326, -10.741], [-4.218, 5.656, -10.649], [-2.973, 3.69, -10.347], [0.318, 3.653, -10.159], [2.212, 4.595, -9.677], [-1.584, 6.665, -8.541], [-3.011, 3.219, -8.505], [-4.615, 6.46, -8.461], [-3.198, 7.73, -8.447], [0.017, 3.179, -8.4], [-1.484, 2.115, -8.38], [-1.553, 5.487, -7.006], [-4.597, 5.393, -6.926], [-3.041, 4.346, -6.974], [-0.015, 4.366, -6.941], [1.528, 5.43, -6.85], [-0.016, 0.009, -6.864], [-1.532, 6.534, -5.407], [-3.071, 3.274, -5.405], [-4.616, 6.525, -5.391], [-3.076, 7.605, -5.374], [-1.547, 2.189, -5.36], [-0.007, 3.27, -5.396], [-3.079, 4.354, -3.848], [-1.539, 5.442, -3.848], [-6.157, 4.354, -3.848], [-4.618, 5.442, -3.848], [0.0, 4.354, -3.848], [-1.539, 1.088, -3.848], [-1.539, 6.531, -2.309], [-3.079, 3.265, -2.309], [-4.618, 6.531, -2.309], [-3.079, 7.619, -2.309], [-1.539, 2.177, -2.309], [0.0, 3.265, -2.309], [-3.079, 4.354, -0.77], [-1.539, 5.442, -0.77], [-6.157, 4.354, -0.77], [-4.618, 5.442, -0.77], [0.0, 4.354, -0.77], [-1.539, 1.088, -0.77], [-1.539, 6.531, 0.77], [-3.079, 3.265, 0.77], [-4.618, 6.531, 0.77], [-3.079, 7.619, 0.77], [-1.539, 2.177, 0.77], [0.0, 3.265, 0.77], [-3.079, 4.354, 2.309], [-1.539, 5.442, 2.309], [-6.157, 4.354, 2.309], [-4.618, 5.442, 2.309], [0.0, 4.354, 2.309], [-1.539, 1.088, 2.309], [-1.539, 6.531, 3.848], [-3.079, 3.265, 3.848], [-4.618, 6.531, 3.848], [-3.079, 7.619, 3.848], [-1.539, 2.177, 3.848], [0.0, 3.265, 3.848], [-3.083, 4.354, 5.394], [-1.541, 5.44, 5.389], [-6.156, 4.358, 5.382], [-4.617, 5.445, 5.396], [0.0, 4.356, 5.383], [-1.541, 1.094, 5.389], [-1.546, 2.191, 6.927], [-1.546, 6.527, 6.934], [1.546, 2.185, 6.94], [0.008, 3.259, 6.915], [-3.076, 7.621, 6.909], [-3.094, 3.27, 6.943], [0.007, 4.35, 8.432], [0.001, 0.024, 8.42], [-1.541, 5.396, 8.44], [-1.543, 1.102, 8.464], [-3.101, 4.351, 8.501], [-4.63, 5.472, 8.508], [-3.077, 3.223, 10.005], [-1.516, 2.192, 10.014], [-0.056, 3.353, 10.019], [-1.357, 6.293, 10.068], [1.394, 2.164, 10.108], [-2.997, 7.732, 10.404], [-0.443, 4.513, 11.466], [-3.344, 3.745, 11.784], [-1.609, 1.202, 12.029], [-4.614, 5.552, 12.193], [-3.126, 7.027, 13.027], [-1.672, 3.248, 13.249], [-0.185, 0.657, 13.893], [-1.999, 5.514, 14.128], [-3.434, 2.562, 14.67], [-0.242, 2.719, 15.03], [-4.64, 4.239, 15.517], [1.379, 4.136, 15.545], [-2.971, 5.554, 16.164], [0.144, 5.752, 16.503], [-1.311, 2.822, 17.01], [-3.073, 7.687, 17.131], [-1.544, 5.054, 18.005], [-0.222, 1.212, 18.087], [1.385, 2.648, 18.592], [-1.654, 7.179, 18.986], [0.158, 4.258, 19.54], [-3.105, 4.193, 19.554], [-1.3, 1.315, 20.058], [-4.268, 5.878, 20.448]]}}, {"contact_face": "(021)", "contact_strains_percent": [3.8, -4.7], "area_angstrom2": 40.2, "formula": "C42P26Si42V6", "electron_barrier_eV": -0.16, "hole_barrier_eV": 2.38, "interface_energy_J_per_m2": 1.93, "k_mesh": [6, 4, 1], "largest_force_eV_per_angstrom": 0.173, "relaxation_settled": true, "thickest_mixed_layer_angstrom": 0.0, "contact_atoms": 32, "contact_atoms_over_3.6_angstrom_from_the_semiconductors": 20, "structure_from_the_learned_potential": {"lattice_angstrom": [[-3.079, 4.354, 0.0], [-6.157, -4.354, 0.0], [-0.033, -2.784, 34.525]], "species": ["P", "P", "V", "V", "P", "P", "P", "P", "P", "C", "Si", "C", "C", "Si", "Si", "Si", "C", "Si", "C", "C", "Si", "C", "C", "C", "Si", "Si", "Si", "Si", "C", "Si", "C", "Si", "C", "Si", "C", "Si", "C", "Si", "C", "Si", "C", "Si", "C", "Si", "C", "Si", "C", "Si", "C", "Si", "C", "Si", "C", "Si", "C", "Si", "C", "Si", "C", "Si", "C", "Si", "C", "Si", "C", "Si", "C", "Si", "C", "Si", "C", "Si", "C", "Si", "C", "Si", "Si", "Si", "C", "C", "C", "C", "C", "Si", "Si", "C", "Si", "Si", "C", "Si", "Si", "C", "C", "P", "P", "P", "P", "P", "V", "V", "P", "P", "P", "P", "P", "P", "P", "P", "V", "V", "P", "P", "P", "P", "P", "P"], "cartesian_positions_angstrom": [[-3.2, 2.986, -14.362], [-0.855, 0.615, -13.811], [-6.136, 0.541, -13.674], [-3.099, 1.044, -13.106], [-6.236, -1.113, -11.947], [-4.529, -2.549, -11.856], [-2.99, -0.95, -11.857], [-4.754, 1.66, -11.778], [-1.994, 2.292, -11.398], [-7.672, 1.075, -10.103], [-9.166, -0.082, -10.07], [-1.527, 1.106, -10.0], [-4.652, 1.075, -9.998], [-6.144, -0.026, -9.966], [-3.073, 0.041, -9.898], [-4.618, -2.184, -8.505], [-3.075, 3.264, -8.484], [-4.626, 2.194, -8.471], [-6.155, -1.109, -8.462], [-3.087, -1.095, -8.446], [-7.683, -2.188, -8.431], [-4.617, -3.273, -6.966], [-4.617, 1.092, -6.943], [-1.54, 1.078, -6.919], [-6.157, -4.355, -6.926], [-6.152, -0.0, -6.92], [-3.085, -0.0, -6.901], [-4.618, -2.182, -5.391], [-3.077, 3.264, -5.397], [-4.618, 2.178, -5.382], [-6.156, -1.091, -5.396], [-1.539, 2.177, -5.376], [-3.081, -1.094, -5.387], [-3.079, 0.0, -3.848], [-4.618, -3.265, -3.848], [-3.079, 4.354, -3.848], [-4.618, 1.088, -3.848], [-6.157, 0.0, -3.848], [-1.539, 1.088, -3.848], [-1.539, 2.177, -2.309], [-3.079, -1.088, -2.309], [-4.618, -2.177, -2.309], [-3.079, 3.265, -2.309], [-4.618, 2.177, -2.309], [-6.157, -1.088, -2.309], [-6.157, 0.0, -0.77], [-1.539, 1.088, -0.77], [-3.079, 0.0, -0.77], [-4.618, -3.265, -0.77], [0.0, 0.0, -0.77], [-4.618, 1.088, -0.77], [-4.618, 2.177, 0.77], [-6.157, -1.088, 0.77], [-7.696, -2.177, 0.77], [-3.079, -1.088, 0.77], [-4.618, -2.177, 0.77], [-3.079, 3.265, 0.77], [-3.079, 4.354, 2.309], [-4.618, 1.088, 2.309], [-6.157, 0.0, 2.309], [-1.539, 1.088, 2.309], [-3.079, 0.0, 2.309], [-4.618, -3.265, 2.309], [-4.618, -2.177, 3.848], [-3.079, 3.265, 3.848], [-4.618, 2.177, 3.848], [-6.157, -1.088, 3.848], [-1.539, 2.177, 3.848], [-3.079, -1.088, 3.848], [-3.078, -0.004, 5.389], [-4.616, -3.274, 5.388], [-3.083, 4.355, 5.382], [-4.616, 1.085, 5.4], [-6.153, -0.004, 5.382], [-1.542, 1.087, 5.386], [-7.704, -2.168, 6.903], [-4.613, -2.193, 6.913], [-4.616, 2.172, 6.931], [-6.148, -1.104, 6.928], [-3.087, 3.268, 6.942], [-3.079, -1.101, 6.953], [-1.566, 1.11, 8.44], [-7.682, 1.042, 8.453], [-6.142, -0.026, 8.457], [-0.019, 0.006, 8.473], [-4.611, 1.068, 8.491], [-3.07, 0.0, 8.481], [-4.551, -2.212, 9.933], [-6.127, -1.174, 9.964], [-1.539, 2.152, 9.999], [-4.61, 2.151, 10.008], [-3.06, -1.107, 10.032], [-3.16, 3.346, 10.108], [-0.853, 0.384, 11.389], [-6.095, -0.648, 11.702], [-2.876, -0.47, 11.796], [-7.326, 1.132, 11.922], [-4.582, 1.002, 12.023], [-6.052, -2.592, 13.08], [-3.041, -2.08, 13.676], [-2.117, 2.211, 13.81], [-9.048, -0.161, 14.376], [-5.041, -1.441, 14.784], [-1.796, -0.68, 15.249], [-5.857, 0.548, 15.301], [-2.532, 1.334, 15.794], [-7.828, -0.075, 16.231], [-5.546, -2.416, 16.742], [-4.588, 1.922, 16.801], [-7.7, -1.886, 17.712], [-3.673, -1.888, 17.772], [-4.468, 0.117, 18.296], [-3.597, 3.054, 18.722], [-6.447, -0.505, 19.236], [-1.249, 0.717, 19.254], [-4.176, -2.86, 19.714]]}, "structure_relaxed_in_r2scan": {"lattice_angstrom": [[-3.079, 4.354, 0.0], [-6.157, -4.354, 0.0], [0.042, -2.859, 34.556]], "species": ["P", "P", "V", "V", "P", "P", "P", "P", "P", "C", "Si", "C", "C", "Si", "Si", "Si", "C", "Si", "C", "C", "Si", "C", "C", "C", "Si", "Si", "Si", "Si", "C", "Si", "C", "Si", "C", "Si", "C", "Si", "C", "Si", "C", "Si", "C", "Si", "C", "Si", "C", "Si", "C", "Si", "C", "Si", "C", "Si", "C", "Si", "C", "Si", "C", "Si", "C", "Si", "C", "Si", "C", "Si", "C", "Si", "C", "Si", "C", "Si", "C", "Si", "C", "Si", "C", "Si", "Si", "Si", "C", "C", "C", "C", "C", "Si", "Si", "C", "Si", "Si", "C", "Si", "Si", "C", "C", "P", "P", "P", "P", "P", "V", "V", "P", "P", "P", "P", "P", "P", "P", "P", "V", "V", "P", "P", "P", "P", "P", "P"], "cartesian_positions_angstrom": [[-3.214, 3.042, -14.345], [-0.821, 0.661, -13.737], [-6.088, 0.595, -13.59], [-3.148, 1.042, -13.116], [-6.209, -1.147, -11.942], [-4.476, -2.582, -11.877], [-2.991, -0.94, -11.866], [-4.754, 1.657, -11.744], [-1.996, 2.291, -11.424], [-7.662, 1.078, -10.096], [-9.169, -0.07, -10.079], [-1.529, 1.114, -10.009], [-4.654, 1.069, -9.976], [-6.148, -0.038, -9.975], [-3.072, 0.044, -9.92], [-4.614, -2.183, -8.517], [-3.075, 3.266, -8.477], [-4.628, 2.194, -8.475], [-6.155, -1.11, -8.451], [-3.084, -1.087, -8.442], [-7.681, -2.186, -8.446], [-4.615, -3.27, -6.959], [-4.617, 1.095, -6.934], [-1.541, 1.082, -6.916], [-6.156, -4.354, -6.935], [-6.152, -0.0, -6.928], [-3.084, 0.002, -6.909], [-4.618, -2.181, -5.399], [-3.077, 3.267, -5.39], [-4.617, 2.179, -5.388], [-6.155, -1.088, -5.389], [-1.539, 2.178, -5.384], [-3.081, -1.091, -5.382], [-3.079, 0.0, -3.848], [-4.618, -3.265, -3.848], [-3.079, 4.354, -3.848], [-4.618, 1.088, -3.848], [-6.157, 0.0, -3.848], [-1.539, 1.088, -3.848], [-1.539, 2.177, -2.309], [-3.079, -1.088, -2.309], [-4.618, -2.177, -2.309], [-3.079, 3.265, -2.309], [-4.618, 2.177, -2.309], [-6.157, -1.088, -2.309], [-6.157, 0.0, -0.77], [-1.539, 1.088, -0.77], [-3.079, 0.0, -0.77], [-4.618, -3.265, -0.77], [0.0, 0.0, -0.77], [-4.618, 1.088, -0.77], [-4.618, 2.177, 0.77], [-6.157, -1.088, 0.77], [-7.696, -2.177, 0.77], [-3.079, -1.088, 0.77], [-4.618, -2.177, 0.77], [-3.079, 3.265, 0.77], [-3.079, 4.354, 2.309], [-4.618, 1.088, 2.309], [-6.157, 0.0, 2.309], [-1.539, 1.088, 2.309], [-3.079, 0.0, 2.309], [-4.618, -3.265, 2.309], [-4.618, -2.177, 3.848], [-3.079, 3.265, 3.848], [-4.618, 2.177, 3.848], [-6.157, -1.088, 3.848], [-1.539, 2.177, 3.848], [-3.079, -1.088, 3.848], [-3.081, -0.001, 5.395], [-4.618, -3.27, 5.382], [-3.086, 4.358, 5.388], [-4.62, 1.09, 5.395], [-6.156, -0.002, 5.387], [-1.546, 1.092, 5.382], [-7.707, -2.162, 6.911], [-4.619, -2.186, 6.916], [-4.624, 2.179, 6.938], [-6.153, -1.095, 6.923], [-3.092, 3.275, 6.938], [-3.086, -1.09, 6.948], [-1.571, 1.116, 8.431], [-7.69, 1.054, 8.439], [-6.152, -0.016, 8.467], [-0.024, 0.014, 8.483], [-4.622, 1.084, 8.487], [-3.079, 0.015, 8.488], [-4.559, -2.207, 9.935], [-6.137, -1.17, 9.953], [-1.542, 2.156, 10.005], [-4.631, 2.169, 10.023], [-3.074, -1.078, 10.028], [-3.164, 3.354, 10.106], [-0.85, 0.431, 11.437], [-6.09, -0.659, 11.711], [-2.898, -0.417, 11.797], [-7.319, 1.137, 11.894], [-4.661, 1.035, 12.037], [-5.98, -2.578, 13.127], [-3.101, -2.072, 13.664], [-2.153, 2.147, 13.747], [-8.993, -0.228, 14.363], [-5.057, -1.435, 14.842], [-1.768, -0.723, 15.234], [-5.833, 0.562, 15.344], [-2.494, 1.304, 15.781], [-7.797, -0.082, 16.234], [-5.521, -2.443, 16.776], [-4.514, 1.91, 16.845], [-7.68, -1.927, 17.735], [-3.63, -1.915, 17.801], [-4.419, 0.074, 18.354], [-3.545, 3.024, 18.786], [-6.39, -0.561, 19.269], [-1.177, 0.707, 19.332], [-4.113, -2.911, 19.72]]}}], "notes_on_the_results": {"notes": ["at electron barriers under 0.02 eV the Fermi level is inside r²SCAN's own conduction band, whose electrons may hold the barrier up", "the search could add or remove atoms at the chemical potentials given, as if from a reservoir, and the interface energy includes what that gained; had the two crystals been their only source, with pure elements left over, the same cells would give 2.12 J/m², or less if those elements reacted in turn"]}, "run_times": ["structure search with the learned potential PET-MAD, 5 runs (111 to 168 atoms): 539 to 858 s each on 16 vCPUs (AMD EPYC).", "r²SCAN relaxation in our DFT code, 3 runs (111 to 166 atoms): 95 to 237 s each on 16 vCPUs (AMD EPYC, Intel Xeon).", "r²SCAN single point in our DFT code (166 atoms): 1,413 s on 16 vCPUs (Intel Xeon).", "r²SCAN single point in our DFT code, 2 runs (111 to 116 atoms): 163 to 164 s each on 16 vCPUs (Intel Xeon)."]}